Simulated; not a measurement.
{"formula": "Sr5Ga2Sn5", "space_group": "C2/m", "property": "electric field gradients and quadrupole couplings", "method": {"name": "r²SCAN", "program": "dft", "known_error": "In our tests on 74 crystals, 83 quadrupole couplings of various elements lay typically 10% from the measured ones, and within 25% four times in five, though small ones can be far off."}, "notes": ["The gradients are for atoms at rest. Vzz is the tensor's principal value of largest size. A coupling is the size of eQVzz/h, for the isotope's tabulated quadrupole moment Q (Stone, IAEA, INDC(NDS)-0833, 2021). A site's number counts its element's sites in the structure's order.", "Spin–orbit coupling is left out, which can move the gradients at and beside Sn. In our tests it moved some heavy elements' by next to nothing, and Bi's in Bi₂Se₃ by over half."], "caution": "Some of these results are doubtful; see the notes after them.", "values": {"sites": {"Sr1": {"Vzz_1e21_V_per_m2": 2.47, "asymmetry": 0.01, "isotope": "87Sr", "quadrupole_coupling_size_MHz": 18.2, "highest_NQR_line_MHz": 3.04}, "Sr2": {"Vzz_1e21_V_per_m2": 1.76, "asymmetry": 0.27, "isotope": "87Sr", "quadrupole_coupling_size_MHz": 13.0, "highest_NQR_line_MHz": 2.16}, "Sr3": {"Vzz_1e21_V_per_m2": -2.56, "asymmetry": 0.48, "isotope": "87Sr", "quadrupole_coupling_size_MHz": 18.9, "highest_NQR_line_MHz": 3.09}, "Ga": {"Vzz_1e21_V_per_m2": 5.28, "asymmetry": 0.17, "Vzz_axis": "at 90° to its shortest bond (to Sn)", "isotope": "69Ga", "quadrupole_coupling_size_MHz": 21.8, "highest_NQR_line_MHz": 11.0}, "Sn1": {"Vzz_1e21_V_per_m2": 22.6, "asymmetry": 0.81}, "Sn2": {"Vzz_1e21_V_per_m2": -9.1, "asymmetry": 0.29}, "Sn3": {"Vzz_1e21_V_per_m2": 10.8, "asymmetry": 0.57}}}, "structure": {"cell": {"a": 17.474, "b": 4.316, "c": 12.883, "beta": 127.11}, "sites": [["Sr", "2a", 0, 0, 0], ["Sr", "4i", 0.31, 0, 0.4163], ["Sr", "4i", 0.3808, 0, 0.1848], ["Ga", "4i", 0.3785, 0, 0.7447], ["Sn", "2c", 0, 0, 0.5], ["Sn", "4i", 0.0722, 0, 0.3216], ["Sn", "4i", 0.2976, 0, 0.8636]], "relaxed_in": "r²SCAN", "starting_structure": "a calculated one from the Alexandria database"}, "ground_state": {"method": "r²SCAN", "program": "dft", "energy_above_hull_meV_per_atom": 95, "magnetic_order": "none"}, "notes_on_the_results": {"notes": ["By Löwdin's projections, Ga's p orbital along the axis of Vzz holds 0.78 electrons, and the two across it 0.75 each on average. These counts move charge from anions to cations, so they compare only between sites with like neighbours, and to about 0.03 electron. In our tests an imbalance of under 0.2 electron followed the gradient poorly.", "At Sr1, Sr2, Sr3, Sn1, Sn2 and Sn3, a coarser mesh of k-points may change the gradient by up to a quarter, or by 0.04 × 10²¹ V/m² where it is small.", "Where the asymmetry is near 1, Vzz's sign and axis say little."]}, "run_times": {"this_property": ["r²SCAN single point with electric field gradients, 2 runs (12 atoms): 16 s (240 k-points) and 26 s (540 k-points) on 16 vCPUs (AMD EPYC).", "r²SCAN single point (12 atoms, 240 k-points): 20 s on 16 vCPUs (AMD EPYC).", "Together these used 17 vCPU-minutes."]}}